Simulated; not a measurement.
{"formula": "SrCa15", "space_group": "P4/mmm", "property": "surface energy and work function", "of": {"face": "(0 0 1)", "terminations": ["2 Ca, with 2 Ca at 2.76 Å, 2 Ca at 5.52 Å, 2 Ca at 8.27 Å, 2 Ca at 11.03 Å, 2 Ca at 13.79 Å and SrCa at 16.70 Å beneath it as cut", "2 Ca, with SrCa at 2.91 Å beneath it as cut"]}, "method": {"name": "r²SCAN on a slab", "program": "dft", "known_error": "In our r²SCAN tests, work functions were 0.2 eV too low on average and up to 0.7 (37 faces of 16 crystals), and five elements' mean surface energies within 21% of measurement; compounds' are untested."}, "notes": ["The surface stress is rough: in our test on one face of a metal, it went from 0.8 to 1.9 N/m with the mesh and the thickness.", "The cut breaks 25.5 Ca–Ca (3.93 to 3.94 Å) bonds per nm², for the two new faces together.", "The slab's two sides differ, so its energy and stress are their means, and any pair of numbers is in the order of the terminations.", "The slab is bare and stoichiometric. A learned potential (PET-OMat) chose its cut and starting positions, from which r²SCAN relaxed it, with its middle held. A reconstruction may have been missed, and no other thickness was tried."], "values": {"mean_surface_energy_J_per_m2": 0.49, "work_function_eV": [2.79, 2.76], "mean_tensile_surface_stress_averaged_over_directions_N_per_m": 0.3, "outer_atoms_move_out_from_slab_middle_A": [{"Ca": -0.08}, {"Ca": -0.09}]}, "structure": {"cell": {"a": 5.606, "c": 22.376}, "sites": [["Sr", "1a", 0, 0, 0], ["Ca", "1b", 0, 0, 0.5], ["Ca", "1c", 0.5, 0.5, 0], ["Ca", "1d", 0.5, 0.5, 0.5], ["Ca", "2g", 0, 0, 0.2532], ["Ca", "2h", 0.5, 0.5, 0.2537], ["Ca", "4i", 0, 0.5, 0.13], ["Ca", "4i", 0, 0.5, 0.3767]], "relaxed_in": "r²SCAN", "starting_structure": "a guess, made by putting other elements into another crystal's structure, and relaxing or resizing it with learned potentials", "slab": {"atoms": 16, "thickness_A": 22.4, "surface_cell": {"a": 5.61, "b": 5.61, "gamma": 90.0}}}, "ground_state": {"method": "r²SCAN", "program": "dft", "energy_above_hull_meV_per_atom": 5, "magnetic_order": "none"}, "notes_on_the_results": {"notes": ["Another cut of this face gives 0.45 J/m², as the mean of its two sides."]}, "run_times": {"this_property": ["The learned potential PET-OMat, first guess at the structure, which DFT may not use (16 atoms): 7 s on 4 vCPUs (Intel Xeon).", "The learned potential PET-OMat, screening and relaxations of candidate slabs, 3 runs (at most 112 atoms): from 24 s (1 face) to 4.3 min (15 faces) on 16 vCPUs (AMD EPYC), summing to 5.3 min.", "r²SCAN relaxation in a fixed cell, 4 runs (cell with vacuum): from 31 s (16 atoms, 49 k-points, 4 steps) to 3.7 min (64 atoms, 10 k-points, 3 steps) on 16 vCPUs (Intel Xeon), summing to 7.1 min.", "r²SCAN single point, 7 runs: from 38 s (16 atoms, 300 k-points) to 3.8 min (64 atoms, 14 k-points, cell with vacuum) on 16 vCPUs (Intel Xeon), summing to 9.8 min.", "Together these used 5.9 vCPU-hours.", "These runs were for 4 cuts of its faces together."]}}